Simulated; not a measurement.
{"molecule": "Cr(C2H4)(CO)5", "what": "The cross section and rate for the ionisation of pentacarbonyl(ethylene)chromium by electrons, with its polarisability, in the gas", "formula": "C7H4CrO5", "ligands": {"C2H4": "ethylene", "CO": "carbonyl"}, "about": "Each species is calculated as one molecule in vacuum, in its lowest form found. Molecules are chosen to fill series, and some have never been made.", "series": ["The ions of M(C2H4)(CO)5, in the gas", "The ions of Cr(CO)5L (L neutral), in the gas"], "method": {"structure": "The lowest form found of the neutral, a singlet, from starts that the learned potential OrbMol-v2 proposed. It was relaxed in ωB97X-D3(BJ), in PySCF.", "cross_section": "The binary-encounter-Bethe (BEB) model of Kim and Rudd (Phys. Rev. A 50, 3954), a formula with no fitted constant, on the binding and kinetic energies of Hartree–Fock orbitals from PySCF 2.15.1. Those are in def2-TZVP. The level with the largest share (99%) of the orbital that ωB97X-D3(BJ)'s ion lacks is moved to ωB97M-V's vertical ionisation energy, as is any that lies above that, and the others keep Hartree–Fock's energies, which are often too deep. The rates depend strongly on those levels, so they're rougher than the peak. It's the total over all the ions that a collision gives, but leaves out excitation followed by autoionisation. Orbitals of like energies are listed together. Atoms beyond Ne have that basis uncontracted, and SBKJC core potentials, after Huo and Kim (Chem. Phys. Lett. 319, 576). Ionisation from those cores is left out.", "on_G₀W₀'s_levels": "The same sum, on ωB97X-D3(BJ)'s orbitals in that basis, with their binding energies from PySCF's G₀W₀ (density-fitted, by analytic continuation), and with no level moved. Each estimates a band of the photoelectron spectrum, without spin–orbit coupling, though beyond about 20 eV a real band often breaks up into satellites. Levels that DFT puts deeper than 40 eV only keep DFT's energies, and are marked so. A level's make-up is Löwdin's, in the free atoms' orbitals.", "dipole_and_polarisability": "ωB97M-V without its VV10 term, in PySCF, with all electrons in x2c-TZVPPall and diffuse functions. The polarisability is the electronic part alone, from the dipole in small static fields."}, "checks_against_measurements": ["On 1 measured peak cross section of a transition metal's compound, BEB on Hartree–Fock's levels is off by 0.30 Å² (2.0%), but that is too few to judge. BEB on G₀W₀'s levels is off by 9.7%.", "The rates, and the cross sections away from the peak, aren't checked.", "On 23 measured first photoelectron bands of transition metals' compounds (mostly closed shells), G₀W₀ is off by a mean of 0.25 eV (2.6%) and at most 0.7 eV, which passes the limit of 5% that was set beforehand. Their deeper levels aren't checked.", "On 16 measured polarisabilities (of hydrides, halides, three metallocenes and OsO4), ωB97M-V is off by a mean of 0.31 Å³ (3.6%), which passes the limit of 6% that was set beforehand, as do its trends. It had no case like this one, so this counts as unchecked."], "doubts": ["Some of these results are doubtful; see the notes after them."], "vertical_ionisation_energy_eV": {"ωB97M-V": 7.63, "PBE0-D3(BJ)": 7.89, "r²SCAN-D4": 8.1, "B2GP-PLYP-D3(BJ)": 8.74}, "Hartree–Fock_orbitals_[binding_eV,kinetic_eV,electrons]": [[8.9, 80.5, 2], [9.2, 90.5, 2], [9.7, 103.7, 2, "moved to the ionisation energy"], [11.6, 33.6, 2], [14.7, 29.1, 2], [16.0, 53.0, 6], [16.5, 49.5, 2], [16.8, 46.1, 2], [17.0, 54.7, 6], [17.4, 51.0, 6], [17.9, 49.2, 8], [18.7, 30.3, 2], [19.4, 54.1, 2], [21.7, 69.6, 8], [22.8, 35.6, 2], [22.9, 55.1, 2], [29.1, 38.7, 2], [41.0, 77.4, 10], [61.2, 83.2, 6], [96.2, 45.8, 2], [308.7, 436.1, 14], [561.9, 794.4, 10]], "BEB_cross_section_Å²": {"8 eV": 0.0358, "10 eV": 0.411, "12 eV": 0.991, "15 eV": 1.99, "20 eV": 4.84, "30 eV": 11.4, "50 eV": 18.0, "70 eV": 20.3, "100 eV": 20.9, "200 eV": 18.0, "500 eV": 11.3, "1000 eV": 7.06}, "its_peak": {"eV": 94, "Å²": 20.9}, "BEB_rate_coefficient_for_Maxwellian_electrons_m³_per_s": {"kT = 2 eV": {"value": 5.3e-16, "with_the_methods'_highest_and_lowest_ionisation_energies": [4e-16, 5.3e-16]}, "kT = 3 eV": {"value": 3.4e-15, "with_the_methods'_highest_and_lowest_ionisation_energies": [2.9e-15, 3.4e-15]}, "kT = 5 eV": {"value": 2e-14, "with_the_methods'_highest_and_lowest_ionisation_energies": [1.9e-14, 2e-14]}, "kT = 10 eV": {"value": 1.1e-13, "with_the_methods'_highest_and_lowest_ionisation_energies": [1.1e-13, 1.1e-13]}}, "on_G₀W₀'s_levels": {"G₀W₀_levels_[binding_eV,kinetic_eV,electrons,make-up]": [[7.7, 98.7, 2, "69% Cr 3d"], [8.0, 89.7, 4, "62% Cr 3d, 20% O 2p"], [11.1, 38.0, 2, "81% C 2p"], [13.6, 29.7, 2, "50% C 2p, 46% H 1s"], [13.8, 54.3, 4, "36% C 2s, 31% O 2p"], [14.0, 58.6, 2, "27% C 2p, 27% C 2s"], [14.5, 54.9, 2, "31% C 2p, 22% Cr 3d"], [15.1, 47.2, 2, "46% C 2p"], [15.4, 54.8, 8, "68% O 2p, 29% C 2p"], [15.9, 51.4, 10, "58% O 2p, 35% C 2p"], [16.1, 49.6, 2, "56% O 2p, 36% C 2p"], [16.6, 58.1, 2, "51% O 2p, 21% C 2p"], [16.9, 31.2, 2, "59% C 2p, 21% H 1s"], [18.7, 70.0, 8, "54% O 2p, 20% O 2s"], [19.4, 52.6, 2, "32% C 2s, 22% C 2p"], [20.2, 35.2, 2, "34% C 2s, 32% H 1s"], [24.9, 39.6, 2, "63% C 2s, 21% H 1s"], [34.5, 78.6, 10, "57% O 2s"], [52.9, 82.8, 6, "98% Cr 3p", "DFT's"], [82.9, 45.5, 2, "94% Cr 3s", "DFT's"], [282.3, 435.4, 14, "99% C 1s", "DFT's"], [525.2, 793.7, 10, "100% O 1s", "DFT's"]], "BEB_cross_section_Å²": {"8 eV": 0.0357, "10 eV": 0.671, "12 eV": 1.38, "15 eV": 2.7, "20 eV": 7.14, "30 eV": 14.9, "50 eV": 22.1, "70 eV": 24.4, "100 eV": 24.8, "200 eV": 21.0, "500 eV": 13.0, "1000 eV": 8.08}, "its_peak": {"eV": 89, "Å²": 24.9}, "BEB_rate_coefficient_for_Maxwellian_electrons_m³_per_s": {"kT = 2 eV": 7.8e-16, "kT = 3 eV": 4.9e-15, "kT = 5 eV": 2.9e-14, "kT = 10 eV": 1.5e-13}, "agreement": "Its first level, at 7.67 eV, is within 1% of ωB97M-V's vertical ionisation energy. Its peak is 19% above that on Hartree–Fock's levels, and its rate at kT = 3 eV is 44% above theirs."}, "in_ωB97M-V": {"dipole_moment_D": 2.45, "mean_polarisability_Å³": 19.9}, "atoms_in_ωB97X-D3(BJ)_Å": "Cr 0.000 0.000 0.000; C -0.728 0.996 1.932; C -1.640 1.296 0.940; H 0.021 1.731 2.237; H -0.940 0.207 2.659; H -1.622 2.273 0.448; H -2.584 0.750 0.872; C 1.015 -0.984 -1.229; O 1.635 -1.586 -1.980; C 0.970 1.591 -0.409; O 1.556 2.538 -0.662; C -1.190 0.355 -1.437; O -1.893 0.556 -2.317; C -1.016 -1.547 0.464; O -1.619 -2.477 0.737; C 1.314 -0.473 1.287; O 2.119 -0.769 2.044", "notes_on_the_results": {"doubts": ["The double hybrid lies 0.64 eV outside the other functionals' range for the vertical ionisation energy. Either side may be wrong, as where one determinant describes a species badly."]}, "run_times": ["ωB97X-D3(BJ) relaxations of a neutral species, with its vibrations, and its single points in four functionals and with spin–orbit coupling, and its ions at that structure, its Hartree–Fock orbitals and its dipole in small fields, in PySCF (17 atoms): 1,048 s on 16 vCPUs (AMD EPYC).", "ωB97X-D3(BJ) single points of a neutral and its cation, with the neutral's Hartree–Fock orbitals and G0W0 levels, in PySCF (17 atoms): 225 s on 16 vCPUs (AMD EPYC)."]}